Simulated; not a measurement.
{"formula": "Ti4SnSbN2", "space_group": "P-6m2", "property": "relaxed structure and formation energy", "method": {"name": "r²SCAN", "program": "dft", "known_error": "On compounds other than oxides and halides in our tests, it missed measured formation enthalpies by 0.06 eV per atom and volumes by 1.6% on average. Its competing phases and elements may have used any of our builds. Put on one zero, their energies agreed within 0.13 meV per atom in nine of ten, but about one magnetic run in fifty ended in another state."}, "notes": ["A learned potential took the relaxation's first steps, and DFT finished it. No distortion of lower symmetry was looked for, except any that an order of spins or orbitals brings, so the crystal may be unstable against one.", "The values with spin–orbit coupling rest on a further run, with no atom moved. All the others leave it out.", "The hull is built from a list of measured and predicted phases of these elements, in the same method. Most of those were relaxed by a learned potential and then loosely by DFT, which in a few left the potential's cell as it was.", "In our tests the cohesive energies of 22 transition metals missed by 0.4 eV per atom on average, and a compound carries its elements' errors in proportion.", "The states at the Fermi level are averaged over about 0.1 eV.", "A label such as Ti1 counts that element's sites, in the structure's order.", "Our list of phases has no other structure of this formula, so none was compared."], "values": {"formation_energy_eV_per_atom": -1.151, "energy_above_hull_meV_per_atom": 67, "cohesive_energy_eV_per_atom": 5.42, "band_gap_eV": 0.0, "states_at_fermi_level_per_eV_per_atom": 0.63, "unenhanced_sommerfeld_coefficient_mJ_per_K2_per_mol_of_atoms": 1.49, "density_g_per_cm3": 6.57, "volume_Å3_per_atom": 14.53, "magnetic_order": "none", "formation_energy_with_spin_orbit_eV_per_atom": -1.151, "band_gap_with_spin_orbit_eV": 0.0, "states_at_fermi_level_with_spin_orbit_per_eV_per_atom": 0.63, "dimensions_of_bonding": 3, "is_polar": false, "nearest_neighbours_Å": {"Ti–N": 2.11, "Ti–Sb": 2.86, "Ti–Sn": 2.96}, "neighbours": {"Ti1": "3 N at 2.12 Å, 9 Ti (3 at 2.75 and 6 at 3.21 Å) and 3 Sb at 2.86 Å", "Ti2": "3 N at 2.11 Å, 9 Ti (3 at 2.75 and 6 at 3.21 Å) and 3 Sn at 2.96 Å", "Sn": "6 Ti at 2.96 Å and 6 Sn at 3.21 Å [anticuboctahedron]", "Sb": "6 Ti at 2.86 Å and 6 Sb at 3.21 Å [anticuboctahedron]", "N": "6 Ti (3 at 2.11 and 3 at 2.12 Å) [NTi₆ octahedron, angles 81 to 99°]"}, "lowest_mixture_of_other_formulas": [{"formula": "Ti6N5", "space_group": "C2/m", "share_of_atoms": 0.55, "formation_energy_eV_per_atom": -1.854, "structure_is_from": "Alexandria"}, {"formula": "TiSb", "space_group": "P6_3/mmc", "share_of_atoms": 0.25, "formation_energy_eV_per_atom": -0.567, "structure_is_from": "the Materials Project"}, {"formula": "Ti2Sn3", "space_group": "Cmce", "share_of_atoms": 0.188, "formation_energy_eV_per_atom": -0.303, "structure_is_from": "the Materials Project"}, {"formula": "Sn", "share_of_atoms": 0.013}], "energy_above_that_mixture_meV_per_atom": 67}, "structure": {"cell": {"a": 3.21, "c": 13.025}, "sites": [["Ti", "2g", 0, 0, 0.3329], ["Ti", "2h", "1/3", "2/3", 0.1769], ["Sn", "1a", 0, 0, 0], ["Sb", "1d", "1/3", "2/3", 0.5], ["N", "2i", "2/3", "1/3", 0.2544]], "relaxed_in": "r²SCAN", "before_relaxation": {"source": "a calculated one from the Open Quantum Materials Database", "space_group": "P-6m2", "cell": {"a": 3.215, "c": 13.049}, "sites": [["Ti", "2g", 0, 0, 0.3324], ["Ti", "2h", "1/3", "2/3", 0.1761], ["Sn", "1a", 0, 0, 0], ["Sb", "1d", "1/3", "2/3", 0.5], ["N", "2i", "2/3", "1/3", 0.2537]]}}, "notes_on_the_results": {"notes": ["Through its 3 N, each Ti shares edges with 3 Ti, and corners with 9 Ti (Ti–N–Ti 99 to 180°). That count leaves out Sn and Sb.", "The formation energy is relative to ω-Ti (lower in r²SCAN than its usual form), grey Sn, rhombohedral Sb and N₂ molecules.", "No lower state came from starting with parallel or opposed spins. The first, coarse run had moments, which died in the relaxation."]}, "run_times": {"relaxation_and_ground_state": ["The learned potential PET-MAD, first guess at the structure, which DFT may not use (8 atoms): 18 s on 4 vCPUs (AMD EPYC).", "r²SCAN single point, 11 runs (8 atoms): from 9 s (363 k-points, light settings) to 27 s (363 k-points, spin-polarised, light settings) on 4 vCPUs (AMD EPYC), summing to 2.8 min.", "r²SCAN single point, 2 runs (16 atoms, spin-polarised, light settings): 14 s (216 k-points) and 18 s (288 k-points) on 16 vCPUs (AMD EPYC).", "r²SCAN relaxation, 3 runs (8 atoms): from 10 s (900 k-points, 4 steps) to 18 s (432 k-points, spin-polarised, 7 steps) on 16 vCPUs (AMD EPYC), summing to 43 s.", "r²SCAN single point with band energies (8 atoms, 432 k-points, bands at 150 k-points): 21 s on 4 vCPUs (AMD EPYC).", "r²SCAN single point with density of states (8 atoms, 243 k-points, 1,944-point k-mesh for the density of states): 17 s on 4 vCPUs (AMD EPYC).", "r²SCAN+SOC single point with density of states (8 atoms, 243 k-points, 1,944-point k-mesh for the density of states): 19 s on 16 vCPUs (AMD EPYC).", "Together these used 40 vCPU-minutes."]}}